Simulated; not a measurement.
{"material": "amorphous Si₂₄Ag₂₀S₅₆", "nominal_atomic_percent": {"Ag": 20.0, "S": 56.0, "Si": 24.0}, "how_its_cells_were_made": "The learned potential PET-MAD-S 1.6 cooled 6 melts of about 100 atoms (starting temperature 1700 to 2000 K) at 18 to 22 K/ps, under 1 GPa and with its pressure corrected to DFT's, to 45% of their starting temperature, and then to 300 K in a few ps. VASP, in r²SCAN+rVV10 without spin, then relaxed each glass's atoms and volume at 0 K. The melts were cooled under a load, which was chosen to bring six trial glasses near their measured densities. So fast a quench leaves more disorder than a real glass has, and the composition may really crystallise or unmix.", "cell": "Number 5 of 6. One cell's values scatter about the glass's.", "atoms_in_the_cell": {"Ag": 20, "S": 56, "Si": 24}, "structure": {"method": "A learned potential's quench, last relaxed in r²SCAN+rVV10 by our DFT code.", "cubic_cell_side_angstrom": 13.075, "positions_angstrom": {"Ag": [[2.05, 4.06, 12.9], [9.69, 8.42, 10.16], [8.87, 3.99, 5.47], [11.0, 11.34, 5.83], [11.82, 11.8, 1.28], [12.32, 8.75, 9.34], [1.6, 6.66, 9.01], [12.18, 4.88, 7.65], [8.96, 12.22, 2.16], [8.34, 13.04, 5.7], [12.04, 0.75, 7.24], [11.75, 4.64, 3.24], [6.64, 9.16, 5.75], [10.89, 11.01, 9.86], [10.22, 9.24, 7.67], [8.29, 1.8, 3.08], [5.68, 0.5, 0.5], [6.33, 2.97, 12.33], [1.35, 5.1, 4.22], [10.08, 1.09, 0.29]], "S": [[7.61, 3.18, 8.34], [7.85, 10.92, 4.32], [5.46, 4.94, 10.7], [12.79, 11.52, 7.7], [1.59, 0.69, 10.67], [7.62, 6.07, 0.16], [9.15, 11.71, 7.85], [8.97, 5.8, 10.13], [4.29, 11.26, 11.18], [5.62, 10.68, 7.7], [12.3, 9.36, 2.11], [2.22, 4.33, 10.39], [11.75, 8.8, 12.17], [3.82, 5.27, 2.71], [11.86, 8.78, 5.37], [0.78, 4.05, 1.97], [5.94, 0.96, 6.53], [8.76, 7.81, 6.16], [4.43, 1.81, 9.67], [6.48, 3.68, 2.16], [1.4, 6.17, 6.49], [8.73, 9.32, 1.01], [2.5, 9.46, 7.02], [2.75, 12.82, 7.2], [1.97, 8.08, 3.67], [0.29, 2.73, 8.05], [12.32, 6.05, 9.99], [0.92, 0.56, 1.14], [0.99, 11.33, 4.41], [4.61, 7.39, 5.55], [4.59, 8.11, 11.95], [6.52, 7.42, 2.94], [7.41, 9.68, 10.15], [11.59, 12.57, 11.98], [1.95, 10.19, 0.25], [7.0, 0.08, 9.96], [6.19, 0.66, 3.09], [8.74, 2.92, 12.05], [6.54, 6.66, 8.13], [4.01, 4.22, 7.35], [0.19, 1.73, 4.48], [12.55, 2.9, 11.67], [4.05, 2.45, 0.18], [7.82, 12.34, 13.05], [0.98, 6.77, 0.08], [5.35, 10.52, 1.83], [10.03, 6.73, 2.81], [3.22, 1.96, 3.48], [6.44, 4.6, 5.2], [1.78, 8.96, 10.02], [10.97, 5.43, 0.02], [10.96, 12.37, 3.57], [11.02, 5.33, 5.53], [10.14, 1.76, 5.81], [4.33, 11.4, 4.64], [10.5, 2.54, 2.38]], "Si": [[2.45, 7.78, 5.74], [3.02, 9.53, 11.54], [10.29, 7.24, 4.93], [0.3, 9.37, 3.95], [6.23, 1.51, 8.6], [11.18, 1.35, 3.99], [5.35, 5.74, 6.68], [6.97, 10.47, 0.45], [4.33, 3.22, 2.12], [12.25, 6.7, 11.94], [7.34, 11.37, 8.8], [5.88, 5.41, 3.26], [0.09, 0.91, 12.19], [5.81, 9.84, 11.63], [1.42, 11.25, 6.52], [4.68, 12.25, 6.53], [8.28, 7.36, 1.73], [1.23, 2.11, 2.64], [7.13, 5.02, 9.36], [9.13, 4.96, 12.15], [0.83, 2.59, 10.03], [6.12, 11.68, 3.49], [0.39, 8.81, 0.37], [4.09, 3.88, 9.45]]}}, "density": {"method": "The volume that VASP's r²SCAN+rVV10 gave after the learned potential's quench.", "known_error": "It was about 4% under the measured density in 32 chalcogenide glasses and films.", "g_per_cm3": 3.44}, "thermal_conductivity": {"method": "Calculated by the harmonic theory of Allen and Feldman, in r²SCAN+rVV10 without spin, by our plane-wave PAW DFT code. That relaxed the cell's atoms again at its volume, to 0.003 eV/Å, and found its force constants by perturbation theory, at 420 eV and Γ. They were interpolated to 4×4×4 wavevectors, with the long-ranged forces of the Born charges. A mode's diffusivity sums its couplings to the others by the heat flux, and we gave that sum's delta function a Gaussian's standard deviation of 0.66 meV, which is four spacings of the lower half of the modes. The modes have Bose–Einstein statistics, and the structure is frozen at every temperature. Anharmonicity, the long free paths of sound waves, any electrons' heat and a film's interfaces are left out.", "known_error": "It usually reads low, and it failed its check on changes. For about 35 chalcogenide glasses and films at room temperature, it gave a median of about 0.75 of the measured value, and 0.6 to 1.15 for eight in ten. Most bulk selenides read about 0.7, as did Ge₂Sb₂Te₅, the best-measured film, while one laboratory's films and two Te-rich glasses mostly read high. It followed the changes among bulk Ge–Ga–Se glasses, but among like tellurides it did worse than assuming none. Other temperatures are unchecked, and many such glasses soften or crystallise below 600 K.", "at_300_k_w_per_m_k": 0.292, "along_x_y_and_z_at_300_k_w_per_m_k": [0.307, 0.245, 0.324], "by_temperature_w_per_m_k": {"100 K": 0.212, "150 K": 0.249, "200 K": 0.27, "250 K": 0.283, "300 K": 0.292, "400 K": 0.302, "500 K": 0.307, "600 K": 0.31}}, "dielectric_response": {"method": "Perturbation theory in r²SCAN+rVV10 by our DFT code, on one shifted k-point, with the ions' part from the harmonic modes at Γ. One soft mode can dominate that part in a cell.", "known_error": "These weren't checked against measurements, and defect levels in a quenched cell's gap can inflate them. In 99 chalcogenide cells the electronic constant was a median 6% above that of a method in VASP, and the static one 9%.", "electronic_dielectric_constant": 5.69, "static_dielectric_constant": 9.36, "mean_born_charges_e": {"Ag": 0.97, "S": -1.54, "Si": 2.79}}, "run_times": ["r²SCAN+rVV10 relaxation, perturbation theory with a field and Allen–Feldman sums in our DFT code (100 atoms): 784 s on 16 vCPUs (AMD EPYC)."]}